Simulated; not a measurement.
{"what": "the O 1s and Si 2p XPS lines at a defect", "defect": "a vacancy of O", "passivant": "H", "place": "0.2 Å into the amorphous HfO₂ from interface 2, the first interface of SiO₂ with HfO₂", "stack": "La-doped HfO₂/SiO₂ on Si(001)", "series": ["XPS lines: the passivants of one O vacancy (at O176, a vacancy of O) in a stack of La-doped HfO₂/SiO₂ on Si(001), by the passivant"], "model": "The clean cell has 287 atoms and is 10.9 × 10.9 Å in the plane. It repeats 16 Å of Si, 6 Å of amorphous SiO₂, 11 Å of amorphous HfO₂ and 6 Å of amorphous SiO₂, with no vacuum. The cell is a periodic stack of 16 Å of Si(001), at its own r²SCAN lattice in the plane, and 11 Å of amorphous HfO₂, of about 9.0 g/cm³, with 6 Å of amorphous SiO₂ between them on each side. Two La atoms (1.7×10¹⁴ cm⁻²) lie at each interface of the SiO₂ with the HfO₂, as a dipole layer. The channel's two faces have 24 Si–O and 4 Si–H bonds, and 2 Si–Si between their own atoms. The film has just enough oxygen to close every shell. The learned potentials NEP89 and PET-MAD melted the film and cooled it over about 160 ps, with restraints that kept the faces' chosen bonds, the layers and a small dipole, and kept it from crystallising. It was chosen from several such quenches for a clean gap and a weak field in the channel, in r²SCAN. r²SCAN made and undid 24 defects in it, to let it settle, and relaxed its atoms and its period. A real interface has many local structures, and this is only one model.", "method": "XPS binding energies by ΔSCF in VASP 6.6.1, with plane waves to 420 eV and PAW potentials, in the screened hybrid HSE06, the meta-GGA r²SCAN and the GGA PBEsol, each self-consistent. A binding energy is the total energy with one core electron taken from one atom, less the ground state's, with the atoms held. The valence electrons relax about the hole. The hole is spherical and has no spin, and the other core electrons are frozen, so there are no multiplets, spin–orbit splittings, satellites or widths. The structures were relaxed beforehand in our DFT code's HSE06. The runs have the one k-point (¼, ¼, ¼). The electron leaves the cell, and the hole's periodic images are removed by this study's own solution of Komsa and Pasquarello's model, with the layers' calculated optical permittivities. That leaves a lone hole at its nearest interface, with the thick layer on each side going on for ever, and with any layer of under 8.5 Å between them as it is. No layer has free carriers. The defect has the lowest form that a search found near its site, from starts that were built by rule or proposed by learned potentials. It's named as it was built, and its bonds show what it became. Only a few of the added and near atoms have a hole. Most near ones were picked for a bond to an added atom or for the largest change of their potential in our DFT code, so they aren't typical. Each charge has the spin that a search for lower electronic states found in our DFT code, and keeps it with the hole. Of the charges that stayed at the defect, those given are up to three that HSE06 has lowest as the Fermi level crosses the gap of Si, with the one at its top, and the neutral one of a bare O vacancy. None under −4 was tried, and those over +4 only for some impurities and added protons. The defect's own images are removed by that model too, with static permittivities, and its cell is lined up with the clean stack at the far atoms. The PAW files are H, Hf_sv_GW, La, O and Si_GW. VASP's warning from BRMIX comes once, as a charged cell's run starts from neutral atoms' densities, and is harmless there. Where mixing didn't settle, a run went on by direct minimisation, and any error from FEXCP is that first try's.", "known_errors": "Against measurements, this study's HSE06 values (r²SCAN's at metals) were off on average by 0.32 eV (28.4%) in 55 shifts of atoms at interfaces or defects (with the right sign in 50 of the 51 of 0.3 eV or more), 0.33 eV (12.1%) in 16 shifts between layers (with the right sign in 16 of the 16 of 0.3 eV or more) and 0.42 eV (42% of a typical shift of 1 eV) in 38 lines counted from another element's or from a metal's Fermi level. Our marks are 25% with nine right signs in ten for each of the first two groups, and 0.5 eV for the third. By those, the first misses. Without GeO₂'s values, whose miss led us to change Ge's PAW file, the first group was 0.29 eV (26.6%) off, and the first misses. 49 more measured values have no calculated one. A measured peak's assignment to a bonding is itself often inferred, and some were measured on another shell, as Ga's and Ge's 3d. Of the shifts in the first two groups, O's 12 were 0.50 eV (32.1%) off; Si's 36 were 0.20 eV (10.8%) off. As a test of the frozen core, HSE06's shifts between gas molecules were set against all-electron ΔSCF in PySCF: O 1s was, on average over 15 shifts, 0.02 eV (1%) off; Si 2p was, on average over 5 shifts, 0.26 eV (12%) too large. In r²SCAN, a cell of twice the area moved six shifts in three clean stacks by up to 0.04 eV (4% of a shift of 1 eV), and a 4 × 4 mesh of k-points by up to 0.01. A shift between two layers includes this model's interface dipole. Its error can only be judged from the band offsets, which have the functional's own error too. Over this study's defects the size checks average 0.02, 0.03 and 0.07 eV at charges 0, ±1 and ±2 (about 9, 3 and 6% of the initial-state changes), though far-reaching forms have none. At ±3 and ±4, where few have one, the correction for the defect's images averages 0.4 eV (25%). No higher charge has one, so those are the least sure. ", "notes": ["With the defect in charge +3, the passivant has left the vacancy's neighbours, and bonds only to O284; Si206 lies 1.3 Å from its own site in the clean stack; H288 lies 2.6 Å from the site of O176, on which it was put; 16 bonds beyond the defect's own atoms have formed or broken, so the changes include a rearrangement of the stack.", "With the defect in charge +1, Si206 lies 2.1 Å from its own site in the clean stack; H288 lies 2.0 Å from the site of O176, on which it was put; 17 bonds beyond the defect's own atoms have formed or broken, so the changes include a rearrangement of the stack.", "No value is given where a run didn't converge or gave no result. That is so in HSE06 and PBEsol for O284 in charge +3, and in HSE06 for O190 in charge +3.", "No value is given where the hole pulls an empty level under the filled ones, and draws electrons into it, which sudden photoemission need not do. That is so in r²SCAN for O284 in charge +3, and in HSE06, r²SCAN and PBEsol for Si206 in charge +3, and in r²SCAN and PBEsol for O190 in charge +3.", "A hole and its periodic images can pull an empty level under the filled ones, and the lowest state then has electrons in that level, which sudden photoemission need not put there. Where that happened or was likely, or the run didn't settle, the value is instead that of the state which direct minimisation reaches from the ground state's orbitals, with no empty bands, of which VASP warns. That is so in r²SCAN and PBEsol for Si206 in charge +1.", "No hole was made on La, as in tests that pulled its empty 4f shell under the filled levels, and didn't converge."], "conventions": "A shift is positive where the binding energy is higher, and counts from a layer's mean line in the clean stack: O 1s from that of the amorphous SiO₂ between interfaces 1 and 2 and Si 2p from that of the Si. A mean line is that of the layer's regular inner atoms, with their mean initial state and the mean screening of up to three of them. A shift's initial-state part is that of the core's Kohn–Sham level in the ground state, and its final-state part is the rest, which comes from how the hole is screened. Each binding energy is calculated as a difference from the same line in a gas, and put on an absolute scale by the measured O 1s at 539.9 eV in H₂O (as given in Huang, J. Chem. Theory Comput., 20, 7990, 2024) and Si 2p at 107.3 eV in SiH₄ (as given in Ozaki, arXiv:1607.05544, 2016). A shift uses no measured value. The valence edge of Si is its bulk's, at the layer's middle in the clean stack, in each functional's own bands, and a crystal's includes spin–orbit coupling. Its distance from this cell's last filled level is our DFT code's, with r²SCAN's for PBEsol. A measurement from the Fermi level is higher by that level's height over the edge. An IAO charge is an atom's charge in our DFT code's intrinsic atomic orbitals, in HSE06, without the hole. Atoms keep their numbers in the clean stack. A depth counts from the plane that divides two layers, which an interface's own atoms can lie on either side of. Interface 1 is the upper (001) face of Si under SiO₂. Interface 2 is the first interface of SiO₂ with HfO₂. Interface 3 is the second interface of SiO₂ with HfO₂. Interface 4 is the lower (001) face of Si under SiO₂. Added atoms follow the last. A change is an atom's binding energy with the defect, less its own in the clean stack. Places in Å count from the defect's centre, with z across the layers. In the model of the images the defect is three Gaussian charges of either sign, at that centre and 4 Å above and below it, which add up to its own and are fitted to the far atoms' levels.", "mean_lines_of_the_clean_stack": [{"line": "Si 2p", "layer": "Si", "inner_atoms": 64, "of_which_a_hole_counts_in_the_mean": 1, "shift_eV": "the zero", "Si 2p binding energy from the valence edge of Si, eV": {"HSE06": 99.15, "r²SCAN": 99.28, "PBEsol": 99.59}, "standard_deviation_of_their_initial_state_shifts_in_PBEsol_eV": 0.07, "slope_of_the_layer's_initial_state_shifts_along_z_in_PBEsol_eV_per_nm": 0.04, "part of the line that is screening by the other layers, in the continuum model, eV": 0.02}, {"line": "Si 2p", "layer": "amorphous SiO₂ between interfaces 1 and 2", "inner_atoms": 10, "of_which_a_hole_counts_in_the_mean": 3, "shift_eV": {"HSE06": 3.79, "r²SCAN": 3.88, "PBEsol": 3.49}, "Si 2p binding energy from the valence edge of Si, eV": {"HSE06": 102.93, "r²SCAN": 103.16, "PBEsol": 103.09}, "standard_deviation_of_their_initial_state_shifts_in_PBEsol_eV": 0.25, "slope_of_the_layer's_initial_state_shifts_along_z_in_PBEsol_eV_per_nm": 0.08, "part of the line that is screening by the other layers, in the continuum model, eV": -0.59}, {"line": "O 1s", "layer": "amorphous SiO₂ between interfaces 1 and 2", "inner_atoms": 15, "of_which_a_hole_counts_in_the_mean": 3, "shift_eV": "the zero", "O 1s binding energy from the valence edge of Si, eV": {"HSE06": 532.13, "r²SCAN": 532.43, "PBEsol": 532.57}, "standard_deviation_of_their_initial_state_shifts_in_PBEsol_eV": 0.16, "slope_of_the_layer's_initial_state_shifts_along_z_in_PBEsol_eV_per_nm": 0.08, "part of the line that is screening by the other layers, in the continuum model, eV": -0.53}, {"line": "O 1s", "layer": "amorphous HfO₂", "inner_atoms": 26, "of_which_a_hole_counts_in_the_mean": 3, "shift_eV": {"HSE06": -2.17, "r²SCAN": -2.19, "PBEsol": -2.09}, "O 1s binding energy from the valence edge of Si, eV": {"HSE06": 529.96, "r²SCAN": 530.24, "PBEsol": 530.49}, "standard_deviation_of_their_initial_state_shifts_in_PBEsol_eV": 0.27, "slope_of_the_layer's_initial_state_shifts_along_z_in_PBEsol_eV_per_nm": 0.19, "part of the line that is screening by the other layers, in the continuum model, eV": 0.0}, {"line": "Si 2p", "layer": "amorphous SiO₂ between interfaces 3 and 4", "inner_atoms": 10, "of_which_a_hole_counts_in_the_mean": 3, "shift_eV": {"HSE06": 3.65, "r²SCAN": 3.74, "PBEsol": 3.37}, "Si 2p binding energy from the valence edge of Si, eV": {"HSE06": 102.8, "r²SCAN": 103.03, "PBEsol": 102.96}, "standard_deviation_of_their_initial_state_shifts_in_PBEsol_eV": 0.31, "slope_of_the_layer's_initial_state_shifts_along_z_in_PBEsol_eV_per_nm": -0.04, "part of the line that is screening by the other layers, in the continuum model, eV": -0.53}, {"line": "O 1s", "layer": "amorphous SiO₂ between interfaces 3 and 4", "inner_atoms": 14, "of_which_a_hole_counts_in_the_mean": 3, "shift_eV": {"HSE06": -0.21, "r²SCAN": -0.22, "PBEsol": -0.2}, "O 1s binding energy from the valence edge of Si, eV": {"HSE06": 531.92, "r²SCAN": 532.21, "PBEsol": 532.37}, "standard_deviation_of_their_initial_state_shifts_in_PBEsol_eV": 0.18, "slope_of_the_layer's_initial_state_shifts_along_z_in_PBEsol_eV_per_nm": -0.04, "part of the line that is screening by the other layers, in the continuum model, eV": -0.53}], "the_same_atoms_in_the_clean_stack": [{"atom": "O284", "place": "2.4 Å into the amorphous HfO₂ from interface 2", "bonds_angstrom": {"Hf285": 1.987, "Hf127": 1.998, "La216": 2.282}, "bond_angles_degrees": [117, 121, 121], "iao_charge": -0.68, "O 1s shift, eV": {"HSE06": -2.44, "r²SCAN": -2.44, "PBEsol": -2.27}, "parts_of_PBEsol's_shift_eV": {"initial_state": -1.04, "final_state": -1.23}}, {"atom": "Si206", "place": "0.6 Å into the amorphous HfO₂ from interface 2", "bonds_angstrom": {"O232": 1.591, "O147": 1.604, "O176": 1.607, "O190": 1.707}, "iao_charge": 1.73, "Si 2p shift, eV": {"HSE06": 2.85, "r²SCAN": 2.95, "PBEsol": 2.62}, "parts_of_PBEsol's_shift_eV": {"initial_state": 0.78, "final_state": 1.84}}, {"atom": "O190", "place": "at interface 2", "bonds_angstrom": {"Si163": 1.642, "Si206": 1.707, "La216": 2.665}, "bond_angles_degrees": [91, 116, 133], "iao_charge": -0.88, "O 1s shift, eV": {"HSE06": 0.07, "r²SCAN": 0.05, "PBEsol": 0.07}, "parts_of_PBEsol's_shift_eV": {"initial_state": 0.34, "final_state": -0.27}}], "with_the_defect": [{"charge": "+3", "net_spin_moment_mu_B": 0, "Fermi levels at which our DFT code's HSE06 has it lowest of the charges that stayed at the defect, in eV over the valence edge of Si where that layer comes nearest, in a gap of 1.13 eV": [0.0], "place": "2.2 Å into the amorphous HfO₂ from interface 2", "new_bonds_angstrom": {"O126–Hf127": 2.07, "O135–La216": 3.04, "O150–Hf273": 2.42, "O174–Si206": 1.62, "Hf197–O222": 2.33, "O198–Hf251": 2.29, "O226–Hf265": 2.14, "O284–H288": 1.01}, "broken_bonds_angstrom": {"Hf127–O174": 3.82, "Hf137–O237": 3.43, "O150–Hf255": 2.91, "Hf156–O250": 2.95, "Hf197–O226": 3.17, "O198–Hf242": 3.25, "La216–O270": 3.47, "O226–Hf243": 2.98, "O278–Hf279": 3.48}, "atoms_with_a_hole": [{"atom": "O284", "which": "bonded to the added H", "place": "2.2 Å into the amorphous HfO₂ from interface 2", "bonds_angstrom": {"H288": 1.005, "Hf127": 2.149, "Hf285": 2.174, "La216": 2.486}, "iao_charge": -0.73}, {"atom": "Si206", "which": "2.5 Å from the defect's centre", "place": "1.1 Å into the amorphous HfO₂ from interface 2", "bonds_angstrom": {"O232": 1.6, "O174": 1.619, "O147": 1.638, "O190": 1.697}, "iao_charge": 1.72}, {"atom": "O190", "which": "2.9 Å from the defect's centre", "place": "0.2 Å into the amorphous SiO₂ from interface 2", "bonds_angstrom": {"Si163": 1.675, "Si206": 1.697, "La216": 2.691}, "bond_angles_degrees": [114, 119, 126], "iao_charge": -0.89}], "near_atoms_angstrom": {"H288": [0.0, 0.0, 0.0], "O284": [-0.27, 0.97, -0.04], "O147": [0.36, -1.51, -0.14], "O219": [1.17, -0.01, 1.85], "Si206": [1.71, -1.5, -1.07], "Hf285": [-2.0, 1.06, 1.28], "Hf127": [1.11, 2.0, 1.24], "O149": [-1.51, -0.82, 1.99], "Hf152": [0.31, -1.87, 1.98], "La216": [-0.71, 0.95, -2.49], "O267": [-2.71, 0.38, -0.55], "O190": [1.58, -0.47, -2.41], "O270": [1.88, 2.33, -0.63], "O174": [3.01, -0.94, -0.29], "O126": [-0.67, 2.3, 2.24], "O232": [1.68, -2.95, -1.74], "O211": [-1.96, 2.67, -1.94]}, "PBEsol's initial-state changes of the near atoms' lines, with no hole, eV": {"O284 1s": 1.46, "O147 1s": 1.05, "O219 1s": 0.67, "Si206 2p": 0.78, "Hf285 4f": 1.0, "Hf127 4f": 0.8, "O149 1s": 0.74, "Hf152 4f": 0.76, "La216 3d": 1.3, "O267 1s": 0.82, "O190 1s": 0.74, "O270 1s": 0.51, "O174 1s": 1.19, "O126 1s": 1.22, "O232 1s": 0.4, "O211 1s": 0.49}}, {"charge": "+1", "net_spin_moment_mu_B": 0, "place": "at interface 2", "new_bonds_angstrom": {"O123–Hf153": 2.25, "O147–La245": 2.57, "O150–Hf273": 2.43, "Hf152–O232": 2.77, "Hf197–O222": 2.31, "Si206–O239": 1.63, "Si206–H288": 1.49, "O226–Hf265": 2.08, "O232–Hf242": 2.3}, "broken_bonds_angstrom": {"Hf137–O237": 3.2, "O150–Hf255": 2.93, "Hf153–O229": 3.26, "Hf153–O231": 3.56, "O190–Si206": 4.42, "Hf197–O226": 2.98, "O226–Hf243": 2.86, "O239–Hf242": 3.22, "O278–Hf279": 3.08}, "atoms_with_a_hole": [{"atom": "O284", "which": "4.9 Å from the defect's centre", "place": "2.3 Å into the amorphous HfO₂ from interface 2", "bonds_angstrom": {"Hf285": 1.995, "Hf127": 2.01, "La216": 2.324}, "bond_angles_degrees": [112, 121, 123], "iao_charge": -0.7, "O 1s shift, eV": {"HSE06": -2.34, "r²SCAN": -2.37, "PBEsol": -2.22}, "parts_of_PBEsol's_shift_eV": {"initial_state": -0.95, "final_state": -1.27}, "change_eV": {"HSE06": 0.1, "r²SCAN": 0.07, "PBEsol": 0.05}, "parts_of_PBEsol's_change_eV": {"initial_state": 0.09, "final_state": -0.04}}, {"atom": "Si206", "which": "bonded to the added H", "place": "1.5 Å into the amorphous HfO₂ from interface 2", "bonds_angstrom": {"H288": 1.487, "O147": 1.616, "O239": 1.628, "O232": 1.64}, "iao_charge": 1.44, "Si 2p shift, eV": {"HSE06": 2.8, "r²SCAN": 2.86, "PBEsol": 2.52}, "parts_of_PBEsol's_shift_eV": {"initial_state": 0.76, "final_state": 1.76}, "change_eV": {"HSE06": -0.05, "r²SCAN": -0.09, "PBEsol": -0.1}, "parts_of_PBEsol's_change_eV": {"initial_state": -0.02, "final_state": -0.08}}, {"atom": "O190", "which": "3.7 Å from the defect's centre", "place": "0.6 Å into the amorphous SiO₂ from interface 2", "bonds_angstrom": {"Si163": 1.586, "La216": 2.255}, "bond_angles_degrees": [143], "iao_charge": -0.87, "O 1s shift, eV": {"HSE06": -1.98, "r²SCAN": -1.97, "PBEsol": -1.85}, "parts_of_PBEsol's_shift_eV": {"initial_state": -1.32, "final_state": -0.53}, "change_eV": {"HSE06": -2.05, "r²SCAN": -2.02, "PBEsol": -1.92}, "parts_of_PBEsol's_change_eV": {"initial_state": -1.66, "final_state": -0.26}}], "near_atoms_angstrom": {"H288": [0.0, 0.0, 0.0], "Si206": [0.0, -0.32, 1.45], "O147": [-0.74, 0.87, 2.26], "O232": [1.55, -0.25, 1.99], "O239": [-0.67, -1.79, 1.69], "O140": [-0.94, -2.32, -1.19], "O207": [-2.89, -0.81, 0.03], "O194": [-0.37, 1.47, -2.77], "Hf189": [3.13, -0.79, 0.55], "Hf167": [-1.97, -2.59, 0.45], "La245": [-2.78, 1.62, 0.89], "O280": [2.05, -2.53, 1.01], "O164": [2.96, -0.91, -1.48], "O191": [-2.59, 0.0, -2.41], "O190": [1.64, 3.21, -0.63], "Si178": [0.17, -3.08, -2.04], "O238": [-2.08, -2.86], "O284": [0.11, 4.33, 2.24]}, "PBEsol's initial-state changes of the near atoms' lines, with no hole, eV": {"Si206 2p": -0.02, "O147 1s": 0.51, "O232 1s": 0.87, "O239 1s": 0.89, "O140 1s": 0.52, "O207 1s": 0.31, "O194 1s": 0.1, "Hf189 4f": 0.48, "Hf167 4f": 0.56, "La245 3d": 0.06, "O280 1s": 0.08, "O164 1s": 0.24, "O191 1s": 0.14, "O190 1s": -1.66, "Si178 2p": 0.28, "O238 1s": 0.24}}], "agreement_of_the_functionals_on_the_changes": {"margin": 0.1, "all methods": {"on_each_atom's_sign": {"agree": 1, "disagree": 0, "too_close_to_tell": 2}, "on_each_pair's_order": {"agree": 3, "disagree": 0}}, "r²SCAN against HSE06": {"on_each_atom's_sign": {"agree": 1, "disagree": 0, "too_close_to_tell": 2}, "on_each_pair's_order": {"agree": 3, "disagree": 0}, "mean_difference": -0.0133, "mean_absolute_difference_as_percent_of_the_mean_size": 4.5, "mean_absolute_difference_in_changes_between_atoms_as_percent_of_their_mean_size": 3.3}, "PBEsol against HSE06": {"on_each_atom's_sign": {"agree": 1, "disagree": 0, "too_close_to_tell": 2}, "on_each_pair's_order": {"agree": 3, "disagree": 0}, "mean_difference": 0.01, "mean_absolute_difference_as_percent_of_the_mean_size": 10.5, "mean_absolute_difference_in_changes_between_atoms_as_percent_of_their_mean_size": 8.4}}, "median minutes for one hole on 32 CPUs, with each functional starting from the last one's orbitals": {"PBEsol": 37.8, "r²SCAN": 16.3, "HSE06": 69.0}, "run_times": ["single points of the ground state in VASP, in PBEsol, then r²SCAN, then HSE06, 3 runs (287 atoms): 6,034 to 8,296 s each on 32 vCPUs (AMD EPYC, Intel Xeon).", "single points with a core hole in VASP, in PBEsol, then r²SCAN, then HSE06, 25 runs (287 atoms): 4,664 to 18,059 s each on 32 vCPUs (AMD EPYC, Intel Xeon).", "single points with a core hole and no empty bands in VASP, from PBEsol's ground state, in PBEsol, then r²SCAN (287 atoms): 3,103 s on 32 vCPUs (AMD EPYC)."]}